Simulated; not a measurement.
{"formula": "Cs2Ag2UTe4", "space_group": "C2/m", "property": "relaxed structure and formation energy", "method": {"name": "r²SCAN+rVV10", "program": "dft", "known_error": "On compounds of Pa to Cm in our tests, with or without rVV10, it missed over 50 measured formation enthalpies by 0.07 to 0.08 eV per atom and 147 volumes by 2.2% on average. Its competing phases and elements may have used any of our builds. Put on one zero, their energies agreed within 0.13 meV per atom in nine of ten, but about one magnetic run in fifty ended in another state."}, "notes": ["A learned potential took the relaxation's first steps, and DFT finished it. No distortion of lower symmetry was looked for, except any that an order of spins or orbitals brings, so the crystal may be unstable against one.", "The values with spin–orbit coupling rest on a further run, with no atom moved and the spins started along c. All the others leave it out. With Pa to Cm we haven't tested the coupling's effect on the formation energy against measurement, and it can differ much between functionals and between programs.", "The hull is built from a list of measured and predicted phases of these elements, in the same method. Most of those were relaxed by a learned potential and then loosely by DFT, which in a few left the potential's cell as it was.", "In our tests the cohesive energies of 22 transition metals missed by 0.4 eV per atom on average, and a compound carries its elements' errors in proportion.", "In our tests the cohesive energies of Th to Cm missed by up to 1 eV per atom.", "A label such as Te1 counts that element's sites, in the structure's order.", "The formation energy is relative to bcc Cs, fcc Ag, α-U and trigonal Te.", "A partly filled 5f shell has several states in r²SCAN, and a calculation can end in one that is up to 0.1 eV per atom above the lowest, with another gap and another ranking of the magnetic orders.", "The moments on uranium are the spins alone, without the orbital moment, which opposes the spin and is usually as large or larger. The real moments on uranium, and their order, may be quite different, or they may vanish.", "Uranium has no stable isotope, so this crystal is radioactive.", "With spin–orbit coupling a gap in r²SCAN+rVV10 is usually too narrow, so it needn't be nearer the real one than the gap without.", "r²SCAN+rVV10 can choose the wrong magnetic order, or give one to a crystal that really has none."], "caution": "Some of these results are doubtful; see the notes after them.", "structure": {"cell": {"a": 16.6, "b": 4.553, "c": 10.477, "beta": 127.65}, "sites": [["Cs", "4i", 0.3675, 0, 0.4393], ["Ag", "4i", 0.307, 0, 0.9931], ["U", "2a", 0, 0, 0], ["Te", "4i", 0.0857, 0, 0.8069], ["Te", "4i", 0.3561, 0, 0.7786]], "relaxed_in": "r²SCAN+rVV10", "before_relaxation": {"source": "a calculated one, made by putting other elements into a structure from the Materials Project or the Crystallography Open Database and relaxing it with the learned potential PET-OMat", "space_group": "C2/m", "cell": {"a": 16.783, "b": 4.593, "c": 10.603, "beta": 126.59}, "sites": [["Cs", "4i", 0.3623, 0, 0.4318], ["Ag", "4i", 0.3076, 0, 0.9922], ["U", "2a", 0, 0, 0], ["Te", "4i", 0.0888, 0, 0.8128], ["Te", "4i", 0.3616, 0, 0.7838]]}}, "values": {"formation_energy_eV_per_atom": -0.928, "energy_above_hull_meV_per_atom": 8, "cohesive_energy_eV_per_atom": 3.59, "band_gap_eV": 0.31, "gap_is_direct": false, "least_direct_gap_eV": 0.66, "density_g_per_cm3": 6.52, "volume_Å3_per_atom": 34.83, "magnetic_order": "ferromagnetic", "kind_of_order_is_decided_in_this_method": false, "net_moment_μB_per_formula_unit": 2.0, "formation_energy_with_spin_orbit_eV_per_atom": -0.923, "band_gap_with_spin_orbit_eV": 0.0, "dimensions_of_bonding": 3, "is_polar": false, "nearest_neighbours_Å": {"Ag–Te": 2.82, "U–Te": 3.08, "Cs–Te": 3.67}, "neighbours": {"Cs": "7 Te at 3.67 to 4.01 Å and 1 Cs at 3.76 Å", "Ag": "4 Te (1 at 2.82, 2 at 2.86 and 1 at 2.92 Å) and 2 Ag at 3.02 Å [AgTe₄ tetrahedron, angles 103 to 117°]", "U": "6 Te (4 at 3.08 and 2 at 3.10 Å) [UTe₆ octahedron, angles 85 to 95°]", "Te1": "3 Ag (2 at 2.86 and 1 at 2.92 Å), 1 U at 3.10 Å and 4 Cs (2 at 3.86 and 2 at 4.01 Å)", "Te2": "1 Ag at 2.82 Å, 2 U at 3.08 Å and 3 Cs (1 at 3.67 and 2 at 3.72 Å)"}, "shortest_distances_of_other_pairs_Å": {"Ag–U": 3.89}, "lowest_mixture_of_other_formulas": [{"formula": "CsAgUTe3", "space_group": "Cmcm", "share_of_atoms": 0.667, "formation_energy_eV_per_atom": -0.981, "structure_is_from": "OQMD"}, {"formula": "CsAgTe", "space_group": "P6_3/mmc", "share_of_atoms": 0.333, "formation_energy_eV_per_atom": -0.773, "structure_is_from": "OQMD"}], "energy_above_that_mixture_meV_per_atom": -16}, "notes_on_the_results": {"notes": ["Through its 4 Te, Ag shares edges with 2 Ag and 2 U, and corners with 2 Ag (Ag–Te–Ag 105°) and 1 U. Through its 6 Te, U shares edges with 4 Ag and 2 U, and corners with 2 Ag. That count leaves out Cs.", "The crystal lies 8 meV per atom above another structure of this formula, one from Alexandria in space group C2/m too but with its atoms arranged differently. That structure has a formation energy of −0.936 eV per atom and 35.0 Å³ per atom, and is listed with 9 atoms in its primitive cell. On its own mesh of k-points, that structure's gap is 0.4 eV in r²SCAN+rVV10 (a full calculation may find another magnetic order, and a gap that differs by about 1 eV).", "The magnetic order is undecided, since an order that lay near or below parallel spins in rougher runs has no final run on this structure.", "The band gap is indirect, from Γ to the zone-boundary point k = (0.5, 0.5, −0.5). Both edges of the gap belong to the majority spin. The least direct gap within one spin lies at the zone-boundary point k = (0.5, 0.5, −0.5). Here k is in the reciprocal axes of the conventional cell.", "With spin–orbit coupling it has no gap, as the valence and conduction bands, of both spins together, overlap by at least 0.52 eV.", "In r²SCAN+rVV10, a gap as narrow as this crystal's is often half the real one, or less."]}, "run_times": {"relaxation_and_ground_state": ["The learned potential PET-OMat, first guess at the structure, which DFT may not use (9 atoms): 15 s on 4 vCPUs (AMD EPYC).", "r²SCAN+rVV10 single point (9 atoms, 36 k-points, spin-polarised): 3.5 min on 4 vCPUs (Intel Xeon).", "r²SCAN+rVV10 single point, 7 runs (spin-polarised): from 27 s (9 atoms, 120 k-points, light settings) to 3.0 min (9 atoms, 384 k-points) on 16 vCPUs (Intel Xeon), summing to 11 min.", "r²SCAN+rVV10 relaxation, with its SCF unconverged, 4 runs (spin-polarised): from 3.0 min (9 atoms, 135 k-points) to 83 min (18 atoms, 192 k-points, 3 steps) on 16 vCPUs (Intel Xeon), summing to 1.8 h.", "r²SCAN+rVV10 relaxation, 6 runs (spin-polarised): from 5.6 min (9 atoms, 288 k-points, 4 steps) to 1.8 h (36 atoms, 90 k-points, 4 steps) on 16 vCPUs (Intel Xeon), summing to 4.3 h.", "r²SCAN+rVV10 relaxation, 3 runs (spin-polarised): from 16 min (18 atoms, 36 k-points, 4 steps) to 69 min (36 atoms, 18 k-points, 4 steps) on 32 vCPUs (Intel Xeon), summing to 2.3 h.", "r²SCAN+rVV10 single point (9 atoms, 120 k-points, light settings): 37 s on 4 vCPUs (Intel Xeon).", "r²SCAN+rVV10 single point, 8 runs (spin-polarised): from 48 s (9 atoms, 140 k-points) to 11 min (36 atoms, 90 k-points) on 16 vCPUs (Intel Xeon), summing to 28 min.", "r²SCAN+rVV10 single point with band energies, 4 runs (9 atoms, spin-polarised): from 29 s (48 k-points, bands at 18 k-points) to 74 s (140 k-points, bands at 15 k-points) on 16 vCPUs (Intel Xeon), summing to 3.9 min.", "r²SCAN+rVV10+SOC single point with band energies (9 atoms, 48 k-points, bands at 18 k-points): 64 s on 16 vCPUs (Intel Xeon).", "Together these used 183 vCPU-hours."]}}